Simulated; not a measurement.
{"formula": "ZnTiO3", "space_group": "R-3c", "property": "dielectric response", "method": {"name": "r²SCAN perturbation theory, at 0 K", "program": "dft", "known_error": "In our tests against measurements, in r²SCAN, electronic permittivities over 5, in transition metals' compounds, were typically 16% too high (12 crystals)."}, "notes": ["The indices and the reflectance, at normal incidence, hold well below the gap and above the vibrations, and the polarisability is by Clausius and Mossotti's relation. A single permittivity is a mean over directions, and the single index and the reflectance follow from the mean electronic permittivity. The principal indices are listed lowest first, and the birefringence is their spread.", "Tensors have x along a and y in the plane of a and b, and a Born tensor is that of the atom at its site's listed position, with a row for each direction of the field.", "The listed frequencies are harmonic, at Γ and transverse, with each degenerate set given once, and a negative one is imaginary. Stability away from Γ wasn't calculated.", "The remaining notes are on the crystal's structure and ground state.", "The gap in r²SCAN is typically 20 to 30% too narrow, by our tests."], "values": {"static_permittivity": null, "electronic_permittivity": 6.24, "ionic_permittivity": null, "refractive_index": 2.5, "principal_refractive_indices": [2.491, 2.501, 2.501], "birefringence": 0.01, "reflectance_below_the_gap": 0.183, "electronic_polarisability_Å3_per_formula_unit": 7.76, "static_permittivity_tensor": null, "electronic_permittivity_tensor": [[6.25, 0, 0], [0, 6.25, 0], [0, 0, 6.21]], "born_charges_e": [{"site": "Zn", "mean": 2.31, "tensor": [[2.43, 0, 0], [0, 2.43, 0], [0, 0, 2.08]]}, {"site": "Ti", "mean": 6.77, "tensor": [[6.66, -0.81, 0], [0.81, 6.66, 0], [0, 0, 7.0]]}, {"site": "O", "mean": -3.03, "tensor": [[-2.26, 0, 0], [0, -3.8, -1.63], [0, -1.74, -3.03]]}], "infrared_active_frequencies_cm-1": [-137, 69, 102, 160, 355, 401, 439, 554], "permittivity_that_each_adds": null, "other_optical_frequencies_cm-1": [12, 154, 271, 397, 409, 492, 515, 528, 558, 768], "highest_polar_longitudinal_frequency_cm-1": 748}, "structure": {"cell": {"a": 5.123, "c": 13.504}, "sites": [["Zn", "6a", 0, 0, 0.25], ["Ti", "6b", 0, 0, 0], ["O", "18e", 0.376, 0, 0.25]], "relaxed_in": "r²SCAN", "starting_structure": "a guess, made by putting other elements into a known structure and scaling its cell"}, "ground_state": {"method": "r²SCAN", "program": "dft", "energy_above_hull_meV_per_atom": 67, "magnetic_order": "none"}, "notes_on_the_results": {"notes": ["The static permittivity is too unsure to count as a result. A vibration at Γ is imaginary, at 137i cm⁻¹, so in r²SCAN the crystal would distort, unless zero-point motion or heat holds it. The ions' response holds only at a minimum. Moving the atoms along the vibration at 137i cm⁻¹ would lower the space group to R3c. From the electrons and the real vibrations alone, the static permittivity would be 177 in the plane of a and b and 132 along c, with a mean of 162. That leaves out a polar vibration that came out imaginary or at zero, so a real crystal's value may be far higher for a field along that vibration's dipole.", "The lowest optical vibration's kinetic energy is 70% O and 21% Zn, and the highest one's 100% O.", "The structure's symmetry forbids piezoelectricity.", "The remaining notes are on the crystal's structure and ground state.", "Another structure of this formula, one from the Materials Project in space group R-3, lies 58 meV per atom below the crystal."]}, "run_times": {"this_property": ["r²SCAN DFPT Γ-point phonons, permittivity and Born charges with their ground state (10 atoms, 162 k-points, further k-points of its own for the field's response): 20 s on 16 vCPUs (AMD EPYC)."]}}